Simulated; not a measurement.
{"material": "amorphous Zr₀.₆Si₀.₄O₁.₄₅N₀.₃₆ on 4H-SiC", "family": "amorphous insulators on GaN and silicon carbide", "design": {"channel": "4H-SiC", "host": "Zr", "guest": "Si", "share": 0.4, "nitrogen": 0.2}, "what": "one periodic stack of amorphous Zr₀.₆Si₀.₄O₁.₄₅N₀.₃₆ and 4H-SiC(0001), with two interfaces", "formula": "Zr21C120H24N14O61Si134", "method": "Quenched from the melt with the learned potential PET-MAD, and partly relaxed in r²SCAN with the channel's inner planes held. The barriers use this stack's line-up, HSE06 edges for the channel, and dielectric-dependent PBE0 edges for the vibrating glass. The channel is two mirrored halves, whose backs are capped with hydrogen and face each other across a gap.", "check_against_measurements": {"summary": "Barriers for holes were compared with 18 photoemission values from three groups, mostly of simple oxides on GaN. A change of insulator within one group's values was 0.63 eV off, against 1.03 eV for predicting no change, but among the metal oxides alone it was hardly better than predicting no change. Barriers for electrons failed the same check (1.6 eV off, no better than no change), and oxynitrides, the interface's own dipole and the other properties are unchecked.", "properties": {"barrier for holes": {"bar": "missed, with an error in a change of 0.63 eV, where 0.5 was allowed and predicting no change gives 1.03", "least_change_taken_as_resolved": "0.65 eV"}}, "failed": {"barrier for electrons": "an error in a change of 1.63 eV, against a bar of 0.50 and 1.60 for predicting no change"}}, "known_limit": "Against 12 measured cases on GaN and SiC, ten of this method's conduction edges were within about 0.8 eV, as often high as low. MgO's was about 3 eV too low, and that of an oxide of Al and Ti 1.5 eV too high. So a change in the barrier for electrons between insulators was no better than predicting none.", "caveats": ["By our own rule, a cell is partly crystallised if its cations' strongest Bragg peak is over half a perfect crystal's. Glassy ones have 0.15 to 0.4 of it, and some lie between.", "The hybrid's gaps of these glasses can miss those of real films by about 2 eV either way. Silica's is 9.9 eV against a measured 8.9 (Afanas'ev and Stesmans, 2000), and MgO's barriers on GaN are 2.3 eV for holes and 0.1 for electrons, against a measured 1.2 and 2.8 (Supardan and colleagues, 2019)."], "quench_ps": 13.8, "partly_crystallised": false, "strongest_bragg_peak_of_the_cations": 0.296, "barriers_ev": {"electrons": 0.846, "holes": 1.424}, "r2scan_gap_at_one_k_point_ev": 3.069, "largest_force_left_ev_angstrom": 0.111, "structure_from_learned_potential": {"lattice_angstrom": [[9.228, 5.328, 0.0], [-9.228, 5.328, 0.0], [0.0, 0.0, 44.176]], "sites_fractional": [["Si", 0.9958, 0.497, 0.6197], ["Si", 0.1626, 0.8232, 0.6232], ["Si", 0.0044, 0.0031, 0.6199], ["Si", 0.1668, 0.3337, 0.6203], ["Si", 0.3377, 0.665, 0.6198], ["Si", 0.3333, 0.1712, 0.6217], ["Si", 0.501, 0.5013, 0.6204], ["Si", 0.6655, 0.8313, 0.6198], ["Si", 0.5011, 0.9959, 0.6204], ["Si", 0.6675, 0.331, 0.6199], ["Si", 0.8314, 0.6691, 0.6202], ["Si", 0.8336, 0.1666, 0.6206], ["C", 0.1675, 0.6637, 0.6072], ["C", 0.33, 0.9969, 0.6096], ["C", 0.168, 0.168, 0.6056], ["C", 0.3333, 0.498, 0.6056], ["C", 0.5004, 0.8322, 0.605], ["C", 0.5013, 0.3335, 0.6066], ["C", 0.6663, 0.6667, 0.6052], ["C", 0.8345, 0.9992, 0.6071], ["C", 0.6663, 0.1649, 0.6058], ["C", 0.8315, 0.5005, 0.6062], ["C", 0.0031, 0.8336, 0.607], ["C", 0.9993, 0.3328, 0.6063], ["Si", 0.167, 0.6666, 0.5637], ["Si", 0.3319, 0.9991, 0.5646], ["Si", 0.1671, 0.167, 0.5633], ["Si", 0.3333, 0.4996, 0.5633], ["Si", 0.5002, 0.8331, 0.563], ["Si", 0.5001, 0.3335, 0.5636], ["Si", 0.6664, 0.6665, 0.5631], ["Si", 0.8333, 0.9997, 0.5637], ["Si", 0.6665, 0.1663, 0.5633], ["Si", 0.8325, 0.5, 0.5634], ["Si", 0.0012, 0.8336, 0.5637], ["Si", 0.9998, 0.3333, 0.5634], ["C", 0.1667, 0.5, 0.5492], ["C", 0.3333, 0.8333, 0.5492], ["C", 0.1667, 1.0, 0.5492], ["C", 0.3333, 0.3333, 0.5492], ["C", 0.5, 0.6667, 0.5492], ["C", 0.5, 0.1667, 0.5492], ["C", 0.6667, 0.5, 0.5492], ["C", 0.8333, 0.8333, 0.5492], ["C", 0.6667, 1.0, 0.5492], ["C", 0.8333, 0.3333, 0.5492], ["C", 0.0, 0.6667, 0.5492], ["C", 0.0, 0.1667, 0.5492], ["Si", 0.1667, 0.5, 0.5063], ["Si", 0.3333, 0.8333, 0.5063], ["Si", 0.1667, 1.0, 0.5063], ["Si", 0.3333, 0.3333, 0.5063], ["Si", 0.5, 0.6667, 0.5063], ["Si", 0.5, 0.1667, 0.5063], ["Si", 0.6667, 0.5, 0.5063], ["Si", 0.8333, 0.8333, 0.5063], ["Si", 0.6667, 1.0, 0.5063], ["Si", 0.8333, 0.3333, 0.5063], ["Si", 0.0, 0.6667, 0.5063], ["Si", 0.0, 0.1667, 0.5063], ["C", 0.1667, 0.6667, 0.4921], ["C", 0.3333, 0.0, 0.4921], ["C", 0.1667, 0.1667, 0.4921], ["C", 0.3333, 0.5, 0.4921], ["C", 0.5, 0.8333, 0.4921], ["C", 0.5, 0.3333, 0.4921], ["C", 0.6667, 0.6667, 0.4921], ["C", 0.8333, 0.0, 0.4921], ["C", 0.6667, 0.1667, 0.4921], ["C", 0.8333, 0.5, 0.4921], ["C", 0.0, 0.8333, 0.4921], ["C", 0.0, 0.3333, 0.4921], ["Si", 0.1667, 0.6667, 0.4493], ["Si", 0.3333, 0.0, 0.4493], ["Si", 0.1667, 0.1667, 0.4493], ["Si", 0.3333, 0.5, 0.4493], ["Si", 0.5, 0.8333, 0.4493], ["Si", 0.5, 0.3333, 0.4493], ["Si", 0.6667, 0.6667, 0.4493], ["Si", 0.8333, 0.0, 0.4493], ["Si", 0.6667, 0.1667, 0.4493], ["Si", 0.8333, 0.5, 0.4493], ["Si", 0.0, 0.8333, 0.4493], ["Si", 0.0, 0.3333, 0.4493], ["C", 1.0, 0.5, 0.4352], ["C", 0.1667, 0.8333, 0.4352], ["C", 0.0, 0.0, 0.4352], ["C", 0.1667, 0.3333, 0.4352], ["C", 0.3333, 0.6667, 0.4352], ["C", 0.3333, 0.1667, 0.4352], ["C", 0.5, 0.5, 0.4352], ["C", 0.6667, 0.8333, 0.4352], ["C", 0.5, 1.0, 0.4352], ["C", 0.6667, 0.3333, 0.4352], ["C", 0.8333, 0.6667, 0.4352], ["C", 0.8333, 0.1667, 0.4352], ["Si", 1.0, 0.5, 0.3924], ["Si", 0.1667, 0.8333, 0.3924], ["Si", 0.0, 0.0, 0.3924], ["Si", 0.1667, 0.3333, 0.3924], ["Si", 0.3333, 0.6667, 0.3924], ["Si", 0.3333, 0.1667, 0.3924], ["Si", 0.5, 0.5, 0.3924], ["Si", 0.6667, 0.8333, 0.3924], ["Si", 0.5, 1.0, 0.3924], ["Si", 0.6667, 0.3333, 0.3924], ["Si", 0.8333, 0.6667, 0.3924], ["Si", 0.8333, 0.1667, 0.3924], ["C", 0.1667, 0.6667, 0.3781], ["C", 0.3333, 0.0, 0.3781], ["C", 0.1667, 0.1667, 0.3781], ["C", 0.3333, 0.5, 0.3781], ["C", 0.5, 0.8333, 0.3781], ["C", 0.5, 0.3333, 0.3781], ["C", 0.6667, 0.6667, 0.3781], ["C", 0.8333, 0.0, 0.3781], ["C", 0.6667, 0.1667, 0.3781], ["C", 0.8333, 0.5, 0.3781], ["C", 0.0, 0.8333, 0.3781], ["C", 0.0, 0.3333, 0.3781], ["H", 0.1667, 0.6667, 0.3539], ["H", 0.3333, 0.0, 0.3539], ["H", 0.1667, 0.1667, 0.3539], ["H", 0.3333, 0.5, 0.3539], ["H", 0.5, 0.8333, 0.3539], ["H", 0.5, 0.3333, 0.3539], ["H", 0.6667, 0.6667, 0.3539], ["H", 0.8333, 0.0, 0.3539], ["H", 0.6667, 0.1667, 0.3539], ["H", 0.8333, 0.5, 0.3539], ["H", 0.0, 0.8333, 0.3539], ["H", 0.0, 0.3333, 0.3539], ["Si", 1.0, 0.5045, 0.9998], ["Si", 0.1655, 0.8387, 0.0001], ["Si", 0.0018, 0.0029, 0.0018], ["Si", 0.1669, 0.3391, 0.9999], ["Si", 0.3305, 0.6714, 0.9996], ["Si", 0.3322, 0.167, 0.0], ["Si", 0.4982, 0.507, 0.9987], ["Si", 0.6744, 0.8374, 0.9974], ["Si", 0.5007, 0.0008, 0.0012], ["Si", 0.6607, 0.33, 0.9998], ["Si", 0.8268, 0.6654, 0.9979], ["Si", 0.8366, 0.1694, 0.0006], ["C", 0.1649, 0.6715, 0.0145], ["C", 0.3328, 0.0013, 0.0152], ["C", 0.1675, 0.17, 0.014], ["C", 0.3326, 0.5052, 0.0139], ["C", 0.5034, 0.8341, 0.0125], ["C", 0.497, 0.3365, 0.0133], ["C", 0.6664, 0.6694, 0.0136], ["C", 0.8351, 0.0017, 0.0147], ["C", 0.6676, 0.1679, 0.0146], ["C", 0.8298, 0.5001, 0.0128], ["C", 0.9962, 0.8327, 0.0135], ["C", 0.0001, 0.3385, 0.0146], ["Si", 0.1664, 0.6675, 0.0571], ["Si", 0.3331, 1.0, 0.0573], ["Si", 0.167, 0.1674, 0.057], ["Si", 0.3334, 0.5012, 0.0567], ["Si", 0.501, 0.8331, 0.0563], ["Si", 0.4994, 0.334, 0.0565], ["Si", 0.6668, 0.6674, 0.0564], ["Si", 0.8333, 0.9998, 0.0572], ["Si", 0.6671, 0.1672, 0.0571], ["Si", 0.8325, 0.4999, 0.0564], ["Si", 0.9988, 0.8326, 0.0568], ["Si", 1.0, 0.3345, 0.057], ["C", 0.1667, 0.5, 0.0711], ["C", 0.3333, 0.8333, 0.0711], ["C", 0.1667, 1.0, 0.0711], ["C", 0.3333, 0.3333, 0.0711], ["C", 0.5, 0.6667, 0.0711], ["C", 0.5, 0.1667, 0.0711], ["C", 0.6667, 0.5, 0.0711], ["C", 0.8333, 0.8333, 0.0711], ["C", 0.6667, 1.0, 0.0711], ["C", 0.8333, 0.3333, 0.0711], ["C", 0.0, 0.6667, 0.0711], ["C", 0.0, 0.1667, 0.0711], ["Si", 0.1667, 0.5, 0.114], ["Si", 0.3333, 0.8333, 0.114], ["Si", 0.1667, 1.0, 0.114], ["Si", 0.3333, 0.3333, 0.114], ["Si", 0.5, 0.6667, 0.114], ["Si", 0.5, 0.1667, 0.114], ["Si", 0.6667, 0.5, 0.114], ["Si", 0.8333, 0.8333, 0.114], ["Si", 0.6667, 1.0, 0.114], ["Si", 0.8333, 0.3333, 0.114], ["Si", 0.0, 0.6667, 0.114], ["Si", 0.0, 0.1667, 0.114], ["C", 0.1667, 0.6667, 0.1283], ["C", 0.3333, 0.0, 0.1283], ["C", 0.1667, 0.1667, 0.1283], ["C", 0.3333, 0.5, 0.1283], ["C", 0.5, 0.8333, 0.1283], ["C", 0.5, 0.3333, 0.1283], ["C", 0.6667, 0.6667, 0.1283], ["C", 0.8333, 0.0, 0.1283], ["C", 0.6667, 0.1667, 0.1283], ["C", 0.8333, 0.5, 0.1283], ["C", 0.0, 0.8333, 0.1283], ["C", 0.0, 0.3333, 0.1283], ["Si", 0.1667, 0.6667, 0.171], ["Si", 0.3333, 0.0, 0.171], ["Si", 0.1667, 0.1667, 0.171], ["Si", 0.3333, 0.5, 0.171], ["Si", 0.5, 0.8333, 0.171], ["Si", 0.5, 0.3333, 0.171], ["Si", 0.6667, 0.6667, 0.171], ["Si", 0.8333, 0.0, 0.171], ["Si", 0.6667, 0.1667, 0.171], ["Si", 0.8333, 0.5, 0.171], ["Si", 0.0, 0.8333, 0.171], ["Si", 0.0, 0.3333, 0.171], ["C", 1.0, 0.5, 0.1851], ["C", 0.1667, 0.8333, 0.1851], ["C", 0.0, 0.0, 0.1851], ["C", 0.1667, 0.3333, 0.1851], ["C", 0.3333, 0.6667, 0.1851], ["C", 0.3333, 0.1667, 0.1851], ["C", 0.5, 0.5, 0.1851], ["C", 0.6667, 0.8333, 0.1851], ["C", 0.5, 1.0, 0.1851], ["C", 0.6667, 0.3333, 0.1851], ["C", 0.8333, 0.6667, 0.1851], ["C", 0.8333, 0.1667, 0.1851], ["Si", 1.0, 0.5, 0.228], ["Si", 0.1667, 0.8333, 0.228], ["Si", 0.0, 0.0, 0.228], ["Si", 0.1667, 0.3333, 0.228], ["Si", 0.3333, 0.6667, 0.228], ["Si", 0.3333, 0.1667, 0.228], ["Si", 0.5, 0.5, 0.228], ["Si", 0.6667, 0.8333, 0.228], ["Si", 0.5, 1.0, 0.228], ["Si", 0.6667, 0.3333, 0.228], ["Si", 0.8333, 0.6667, 0.228], ["Si", 0.8333, 0.1667, 0.228], ["C", 0.1667, 0.6667, 0.2423], ["C", 0.3333, 0.0, 0.2423], ["C", 0.1667, 0.1667, 0.2423], ["C", 0.3333, 0.5, 0.2423], ["C", 0.5, 0.8333, 0.2423], ["C", 0.5, 0.3333, 0.2423], ["C", 0.6667, 0.6667, 0.2423], ["C", 0.8333, 0.0, 0.2423], ["C", 0.6667, 0.1667, 0.2423], ["C", 0.8333, 0.5, 0.2423], ["C", 0.0, 0.8333, 0.2423], ["C", 0.0, 0.3333, 0.2423], ["H", 0.1667, 0.6667, 0.2665], ["H", 0.3333, 0.0, 0.2665], ["H", 0.1667, 0.1667, 0.2665], ["H", 0.3333, 0.5, 0.2665], ["H", 0.5, 0.8333, 0.2665], ["H", 0.5, 0.3333, 0.2665], ["H", 0.6667, 0.6667, 0.2665], ["H", 0.8333, 0.0, 0.2665], ["H", 0.6667, 0.1667, 0.2665], ["H", 0.8333, 0.5, 0.2665], ["H", 0.0, 0.8333, 0.2665], ["H", 0.0, 0.3333, 0.2665], ["O", 0.8454, 0.9004, 0.7137], ["Si", 0.9995, 0.8644, 0.8452], ["N", 0.1437, 0.3532, 0.8984], ["N", 0.6378, 0.3081, 0.9606], ["O", 0.0669, 0.7914, 0.8665], ["O", 0.6466, 0.8136, 0.6569], ["Zr", 0.5532, 0.4135, 0.8678], ["O", 0.4857, 0.5767, 0.7785], ["O", 0.0421, 0.5058, 0.8525], ["O", 0.1772, 0.6759, 0.912], ["Si", 0.4953, 0.0808, 0.8778], ["O", 0.8373, 0.692, 0.6566], ["N", 0.5064, 0.5175, 0.6594], ["Zr", 0.953, 0.8446, 0.6881], ["O", 0.8603, 0.417, 0.7381], ["O", 0.1648, 0.3469, 0.9637], ["O", 0.9581, 0.6554, 0.7062], ["O", 0.488, 0.1181, 0.9132], ["O", 0.5127, 0.9875, 0.657], ["Zr", 0.4248, 0.3666, 0.7611], ["Zr", 0.0743, 0.4224, 0.7406], ["O", 0.6575, 0.8952, 0.7642], ["Zr", 0.8459, 0.3185, 0.8635], ["Zr", 0.6825, 0.2412, 0.7639], ["Si", 0.241, 0.7851, 0.7836], ["O", 0.6645, 0.3201, 0.6578], ["O", 0.6462, 0.8045, 0.8959], ["Si", 0.1661, 0.6879, 0.9481], ["O", 0.9247, 0.9313, 0.8668], ["N", 0.1579, 0.8414, 0.9595], ["O", 0.9254, 0.241, 0.7719], ["O", 0.8879, 0.7539, 0.8214], ["O", 0.5045, 0.6837, 0.708], ["Zr", 0.6246, 0.6585, 0.9281], ["O", 0.1763, 0.6432, 0.7607], ["O", 0.1536, 0.7015, 0.8157], ["O", 0.0328, 0.2246, 0.7185], ["O", 0.3074, 0.6854, 0.9629], ["Si", 0.5041, 0.67, 0.672], ["O", 0.4514, 0.5057, 0.8972], ["O", 0.8088, 0.6488, 0.9604], ["O", 0.162, 0.3248, 0.6571], ["N", 0.3284, 0.1413, 0.9607], ["O", 0.1374, 0.5584, 0.7038], ["Si", 0.5896, 0.9261, 0.7948], ["Si", 0.4897, 0.1478, 0.9487], ["O", 0.9823, 0.5003, 0.6566], ["Zr", 0.2049, 0.7227, 0.8689], ["O", 0.0144, 0.0057, 0.9623], ["Si", 0.1521, 0.0302, 0.7895], ["Zr", 0.0424, 0.2161, 0.8055], ["O", 0.1519, 0.4448, 0.804], ["O", 0.3269, 0.5965, 0.8586], ["O", 0.618, 0.3973, 0.7811], ["O", 0.3351, 0.1994, 0.6583], ["Zr", 0.0916, 0.1521, 0.8808], ["O", 0.6957, 0.5312, 0.9049], ["Zr", 0.1648, 0.1969, 0.6892], ["Si", 0.2984, 0.4529, 0.8793], ["N", 0.0115, 0.5234, 0.9598], ["Zr", 0.0116, 0.3336, 0.9343], ["N", 0.9381, 0.1772, 0.8467], ["Si", 0.8502, 0.0146, 0.9467], ["Si", 0.0621, 0.5214, 0.8157], ["O", 0.1286, 0.0121, 0.8277], ["Zr", 0.659, 0.1345, 0.6841], ["Zr", 0.3329, 0.0126, 0.7287], ["O", 0.4729, 0.2023, 0.8612], ["O", 0.3818, 0.8616, 0.7279], ["O", 0.6383, 0.0967, 0.7966], ["N", 0.6303, 0.8569, 0.8264], ["O", 0.7383, 0.4263, 0.8484], ["O", 0.3815, 0.916, 0.8688], ["O", 0.1376, 0.7816, 0.6621], ["N", 0.711, 0.852, 0.9583], ["N", 0.8608, 0.3618, 0.9067], ["Zr", 0.4686, 0.6469, 0.8203], ["O", 0.5826, 0.5463, 0.833], ["O", 0.496, 0.1601, 0.6998], ["Zr", 0.4057, 0.6921, 0.7458], ["O", 0.0194, 0.0146, 0.6576], ["O", 0.9073, 0.0796, 0.9126], ["N", 0.9994, 0.0332, 0.7778], ["O", 0.6583, 0.1041, 0.8703], ["Zr", 0.8612, 0.0387, 0.7461], ["Zr", 0.8002, 0.4704, 0.9355], ["N", 0.8557, 0.1609, 0.9626], ["O", 0.3603, 0.6677, 0.6567], ["O", 0.3544, 0.3, 0.7163], ["O", 0.294, 0.3234, 0.8574], ["O", 0.1543, 0.0406, 0.9108], ["N", 0.4088, 0.8, 0.7907], ["O", 0.9019, 0.4548, 0.8014], ["O", 0.8535, 0.6426, 0.7632], ["O", 0.2752, 0.4634, 0.7451], ["O", 0.7119, 0.1264, 0.7284], ["Si", 0.1666, 0.0034, 0.9454], ["O", 0.1516, 0.9988, 0.7071], ["Zr", 0.7411, 0.9568, 0.8653], ["Zr", 0.7743, 0.5538, 0.8066], ["Zr", 0.5252, 0.3619, 0.6854], ["N", 0.2178, 0.9276, 0.7744], ["O", 0.4979, 0.0133, 0.9644], ["O", 0.5024, 0.533, 0.9622], ["O", 0.4719, 0.1787, 0.7556], ["Si", 0.8323, 0.5533, 0.7331], ["Si", 0.065, 0.6234, 0.6819], ["O", 0.8261, 0.169, 0.6573], ["O", 0.2631, 0.2166, 0.7875], ["O", 0.67, 0.4843, 0.7182]]}, "structure_after_r2scan": {"lattice_angstrom": [[9.228, 5.328, 0.0], [-9.228, 5.328, 0.0], [0.0, 0.0, 44.176]], "sites_fractional": [["Si", 0.9954, 0.4959, 0.6196], ["Si", 0.1624, 0.822, 0.6229], ["Si", 0.0033, 0.0014, 0.6199], ["Si", 0.1659, 0.3321, 0.6203], ["Si", 0.337, 0.6635, 0.6198], ["Si", 0.3327, 0.1694, 0.6215], ["Si", 0.5002, 0.4997, 0.6203], ["Si", 0.6642, 0.8295, 0.6198], ["Si", 0.5005, 0.9945, 0.6204], ["Si", 0.6671, 0.3294, 0.6198], ["Si", 0.8308, 0.6677, 0.6201], ["Si", 0.8329, 0.1652, 0.6206], ["C", 0.1671, 0.6625, 0.6072], ["C", 0.3298, 0.9959, 0.6095], ["C", 0.1671, 0.1664, 0.6057], ["C", 0.3324, 0.4966, 0.6056], ["C", 0.4995, 0.831, 0.605], ["C", 0.501, 0.332, 0.6066], ["C", 0.6659, 0.6655, 0.6052], ["C", 0.8336, 0.9977, 0.6072], ["C", 0.6657, 0.1635, 0.6057], ["C", 0.8311, 0.4993, 0.6062], ["C", 0.0026, 0.8324, 0.607], ["C", 0.9988, 0.3318, 0.6064], ["Si", 0.1671, 0.6663, 0.5637], ["Si", 0.3318, 0.9988, 0.5645], ["Si", 0.167, 0.1668, 0.5633], ["Si", 0.3331, 0.4992, 0.5633], ["Si", 0.5001, 0.8329, 0.563], ["Si", 0.5001, 0.3333, 0.5636], ["Si", 0.6663, 0.6663, 0.5631], ["Si", 0.8331, 0.9994, 0.5637], ["Si", 0.6665, 0.1661, 0.5633], ["Si", 0.8323, 0.4997, 0.5634], ["Si", 0.0011, 0.8334, 0.5637], ["Si", 0.9997, 0.333, 0.5635], ["C", 0.1667, 0.5, 0.5492], ["C", 0.3333, 0.8333, 0.5492], ["C", 0.1667, 1.0, 0.5492], ["C", 0.3333, 0.3333, 0.5492], ["C", 0.5, 0.6667, 0.5492], ["C", 0.5, 0.1667, 0.5492], ["C", 0.6667, 0.5, 0.5492], ["C", 0.8333, 0.8333, 0.5492], ["C", 0.6667, 1.0, 0.5492], ["C", 0.8333, 0.3333, 0.5492], ["C", 0.0, 0.6667, 0.5492], ["C", 0.0, 0.1667, 0.5492], ["Si", 0.1667, 0.5, 0.5063], ["Si", 0.3333, 0.8333, 0.5063], ["Si", 0.1667, 1.0, 0.5063], ["Si", 0.3333, 0.3333, 0.5063], ["Si", 0.5, 0.6667, 0.5063], ["Si", 0.5, 0.1667, 0.5063], ["Si", 0.6667, 0.5, 0.5063], ["Si", 0.8333, 0.8333, 0.5063], ["Si", 0.6667, 1.0, 0.5063], ["Si", 0.8333, 0.3333, 0.5063], ["Si", 0.0, 0.6667, 0.5063], ["Si", 0.0, 0.1667, 0.5063], ["C", 0.1667, 0.6667, 0.4921], ["C", 0.3333, 0.0, 0.4921], ["C", 0.1667, 0.1667, 0.4921], ["C", 0.3333, 0.5, 0.4921], ["C", 0.5, 0.8333, 0.4921], ["C", 0.5, 0.3333, 0.4921], ["C", 0.6667, 0.6667, 0.4921], ["C", 0.8333, 0.0, 0.4921], ["C", 0.6667, 0.1667, 0.4921], ["C", 0.8333, 0.5, 0.4921], ["C", 0.0, 0.8333, 0.4921], ["C", 0.0, 0.3333, 0.4921], ["Si", 0.1667, 0.6667, 0.4493], ["Si", 0.3333, 0.0, 0.4493], ["Si", 0.1667, 0.1667, 0.4493], ["Si", 0.3333, 0.5, 0.4493], ["Si", 0.5, 0.8333, 0.4493], ["Si", 0.5, 0.3333, 0.4493], ["Si", 0.6667, 0.6667, 0.4493], ["Si", 0.8333, 0.0, 0.4493], ["Si", 0.6667, 0.1667, 0.4493], ["Si", 0.8333, 0.5, 0.4493], ["Si", 0.0, 0.8333, 0.4493], ["Si", 0.0, 0.3333, 0.4493], ["C", 1.0, 0.5, 0.4352], ["C", 0.1667, 0.8333, 0.4352], ["C", 0.0, 0.0, 0.4352], ["C", 0.1667, 0.3333, 0.4352], ["C", 0.3333, 0.6667, 0.4352], ["C", 0.3333, 0.1667, 0.4352], ["C", 0.5, 0.5, 0.4352], ["C", 0.6667, 0.8333, 0.4352], ["C", 0.5, 1.0, 0.4352], ["C", 0.6667, 0.3333, 0.4352], ["C", 0.8333, 0.6667, 0.4352], ["C", 0.8333, 0.1667, 0.4352], ["Si", 1.0, 0.5, 0.3924], ["Si", 0.1667, 0.8333, 0.3924], ["Si", 0.0, 0.0, 0.3924], ["Si", 0.1667, 0.3333, 0.3924], ["Si", 0.3333, 0.6667, 0.3924], ["Si", 0.3333, 0.1667, 0.3924], ["Si", 0.5, 0.5, 0.3924], ["Si", 0.6667, 0.8333, 0.3924], ["Si", 0.5, 1.0, 0.3924], ["Si", 0.6667, 0.3333, 0.3924], ["Si", 0.8333, 0.6667, 0.3924], ["Si", 0.8333, 0.1667, 0.3924], ["C", 0.1667, 0.6667, 0.3781], ["C", 0.3333, 0.0, 0.3781], ["C", 0.1667, 0.1667, 0.3781], ["C", 0.3333, 0.5, 0.3781], ["C", 0.5, 0.8333, 0.3781], ["C", 0.5, 0.3333, 0.3781], ["C", 0.6667, 0.6667, 0.3781], ["C", 0.8333, 0.0, 0.3781], ["C", 0.6667, 0.1667, 0.3781], ["C", 0.8333, 0.5, 0.3781], ["C", 0.0, 0.8333, 0.3781], ["C", 0.0, 0.3333, 0.3781], ["H", 0.1667, 0.6667, 0.3539], ["H", 0.3333, 0.0, 0.3539], ["H", 0.1667, 0.1667, 0.3539], ["H", 0.3333, 0.5, 0.3539], ["H", 0.5, 0.8333, 0.3539], ["H", 0.5, 0.3333, 0.3539], ["H", 0.6667, 0.6667, 0.3539], ["H", 0.8333, 0.0, 0.3539], ["H", 0.6667, 0.1667, 0.3539], ["H", 0.8333, 0.5, 0.3539], ["H", 0.0, 0.8333, 0.3539], ["H", 0.0, 0.3333, 0.3539], ["Si", 0.0014, 0.5035, 1.0], ["Si", 0.1663, 0.8376, 0.0002], ["Si", 0.0027, 0.0022, 0.0017], ["Si", 0.1682, 0.3381, 0.0001], ["Si", 0.3315, 0.6706, 0.9999], ["Si", 0.3331, 0.1663, 0.0], ["Si", 0.4988, 0.5064, 0.999], ["Si", 0.6749, 0.8367, 0.9975], ["Si", 0.501, 0.0002, 0.0011], ["Si", 0.661, 0.3291, 0.9999], ["Si", 0.8277, 0.6648, 0.998], ["Si", 0.8371, 0.1681, 0.0005], ["C", 0.1658, 0.6706, 0.0146], ["C", 0.3336, 0.0005, 0.0152], ["C", 0.1682, 0.1691, 0.014], ["C", 0.3334, 0.5046, 0.0141], ["C", 0.5037, 0.8338, 0.0126], ["C", 0.4976, 0.3362, 0.0134], ["C", 0.6673, 0.6689, 0.0137], ["C", 0.8359, 0.0011, 0.0147], ["C", 0.6681, 0.167, 0.0146], ["C", 0.8309, 0.4994, 0.0127], ["C", 0.9971, 0.8322, 0.0135], ["C", 0.0009, 0.3373, 0.0145], ["Si", 0.1664, 0.6674, 0.0571], ["Si", 0.3331, 0.9997, 0.0573], ["Si", 0.1672, 0.1673, 0.057], ["Si", 0.3335, 0.5011, 0.0567], ["Si", 0.5011, 0.833, 0.0563], ["Si", 0.4993, 0.3338, 0.0565], ["Si", 0.6669, 0.6673, 0.0565], ["Si", 0.8334, 0.9996, 0.0571], ["Si", 0.6672, 0.1669, 0.057], ["Si", 0.8325, 0.4995, 0.0564], ["Si", 0.9988, 0.8324, 0.0568], ["Si", 1.0, 0.3342, 0.057], ["C", 0.1667, 0.5, 0.0711], ["C", 0.3333, 0.8333, 0.0711], ["C", 0.1667, 1.0, 0.0711], ["C", 0.3333, 0.3333, 0.0711], ["C", 0.5, 0.6667, 0.0711], ["C", 0.5, 0.1667, 0.0711], ["C", 0.6667, 0.5, 0.0711], ["C", 0.8333, 0.8333, 0.0711], ["C", 0.6667, 1.0, 0.0711], ["C", 0.8333, 0.3333, 0.0711], ["C", 0.0, 0.6667, 0.0711], ["C", 0.0, 0.1667, 0.0711], ["Si", 0.1667, 0.5, 0.114], ["Si", 0.3333, 0.8333, 0.114], ["Si", 0.1667, 1.0, 0.114], ["Si", 0.3333, 0.3333, 0.114], ["Si", 0.5, 0.6667, 0.114], ["Si", 0.5, 0.1667, 0.114], ["Si", 0.6667, 0.5, 0.114], ["Si", 0.8333, 0.8333, 0.114], ["Si", 0.6667, 1.0, 0.114], ["Si", 0.8333, 0.3333, 0.114], ["Si", 0.0, 0.6667, 0.114], ["Si", 0.0, 0.1667, 0.114], ["C", 0.1667, 0.6667, 0.1283], ["C", 0.3333, 0.0, 0.1283], ["C", 0.1667, 0.1667, 0.1283], ["C", 0.3333, 0.5, 0.1283], ["C", 0.5, 0.8333, 0.1283], ["C", 0.5, 0.3333, 0.1283], ["C", 0.6667, 0.6667, 0.1283], ["C", 0.8333, 0.0, 0.1283], ["C", 0.6667, 0.1667, 0.1283], ["C", 0.8333, 0.5, 0.1283], ["C", 0.0, 0.8333, 0.1283], ["C", 0.0, 0.3333, 0.1283], ["Si", 0.1667, 0.6667, 0.171], ["Si", 0.3333, 0.0, 0.171], ["Si", 0.1667, 0.1667, 0.171], ["Si", 0.3333, 0.5, 0.171], ["Si", 0.5, 0.8333, 0.171], ["Si", 0.5, 0.3333, 0.171], ["Si", 0.6667, 0.6667, 0.171], ["Si", 0.8333, 0.0, 0.171], ["Si", 0.6667, 0.1667, 0.171], ["Si", 0.8333, 0.5, 0.171], ["Si", 0.0, 0.8333, 0.171], ["Si", 0.0, 0.3333, 0.171], ["C", 1.0, 0.5, 0.1851], ["C", 0.1667, 0.8333, 0.1851], ["C", 0.0, 0.0, 0.1851], ["C", 0.1667, 0.3333, 0.1851], ["C", 0.3333, 0.6667, 0.1851], ["C", 0.3333, 0.1667, 0.1851], ["C", 0.5, 0.5, 0.1851], ["C", 0.6667, 0.8333, 0.1851], ["C", 0.5, 1.0, 0.1851], ["C", 0.6667, 0.3333, 0.1851], ["C", 0.8333, 0.6667, 0.1851], ["C", 0.8333, 0.1667, 0.1851], ["Si", 1.0, 0.5, 0.228], ["Si", 0.1667, 0.8333, 0.228], ["Si", 0.0, 0.0, 0.228], ["Si", 0.1667, 0.3333, 0.228], ["Si", 0.3333, 0.6667, 0.228], ["Si", 0.3333, 0.1667, 0.228], ["Si", 0.5, 0.5, 0.228], ["Si", 0.6667, 0.8333, 0.228], ["Si", 0.5, 1.0, 0.228], ["Si", 0.6667, 0.3333, 0.228], ["Si", 0.8333, 0.6667, 0.228], ["Si", 0.8333, 0.1667, 0.228], ["C", 0.1667, 0.6667, 0.2423], ["C", 0.3333, 0.0, 0.2423], ["C", 0.1667, 0.1667, 0.2423], ["C", 0.3333, 0.5, 0.2423], ["C", 0.5, 0.8333, 0.2423], ["C", 0.5, 0.3333, 0.2423], ["C", 0.6667, 0.6667, 0.2423], ["C", 0.8333, 0.0, 0.2423], ["C", 0.6667, 0.1667, 0.2423], ["C", 0.8333, 0.5, 0.2423], ["C", 0.0, 0.8333, 0.2423], ["C", 0.0, 0.3333, 0.2423], ["H", 0.1667, 0.6667, 0.2665], ["H", 0.3333, 0.0, 0.2665], ["H", 0.1667, 0.1667, 0.2665], ["H", 0.3333, 0.5, 0.2665], ["H", 0.5, 0.8333, 0.2665], ["H", 0.5, 0.3333, 0.2665], ["H", 0.6667, 0.6667, 0.2665], ["H", 0.8333, 0.0, 0.2665], ["H", 0.6667, 0.1667, 0.2665], ["H", 0.8333, 0.5, 0.2665], ["H", 0.0, 0.8333, 0.2665], ["H", 0.0, 0.3333, 0.2665], ["O", 0.846, 0.8954, 0.7134], ["Si", 0.0046, 0.86, 0.8452], ["N", 0.1443, 0.3479, 0.8988], ["N", 0.6389, 0.3068, 0.9608], ["O", 0.0763, 0.7916, 0.8667], ["O", 0.6449, 0.81, 0.6569], ["Zr", 0.5544, 0.4042, 0.8686], ["O", 0.4838, 0.5661, 0.7789], ["O", 0.046, 0.5028, 0.8529], ["O", 0.1778, 0.6697, 0.9123], ["Si", 0.5012, 0.0772, 0.878], ["O", 0.8365, 0.689, 0.6566], ["N", 0.5056, 0.5139, 0.6592], ["Zr", 0.9542, 0.8408, 0.6876], ["O", 0.8615, 0.4131, 0.7381], ["O", 0.1687, 0.346, 0.9638], ["O", 0.9569, 0.6511, 0.7062], ["O", 0.4944, 0.124, 0.9129], ["O", 0.5119, 0.9859, 0.6569], ["Zr", 0.4283, 0.3584, 0.7612], ["Zr", 0.0734, 0.415, 0.7394], ["O", 0.661, 0.8887, 0.7644], ["Zr", 0.8521, 0.3159, 0.8642], ["Zr", 0.6846, 0.2353, 0.7642], ["Si", 0.2443, 0.78, 0.7837], ["O", 0.6635, 0.3173, 0.6576], ["O", 0.6535, 0.7989, 0.8959], ["Si", 0.1679, 0.6859, 0.9483], ["O", 0.9295, 0.9278, 0.8664], ["N", 0.1582, 0.8384, 0.9595], ["O", 0.9272, 0.2365, 0.7716], ["O", 0.8908, 0.7464, 0.8222], ["O", 0.504, 0.6776, 0.7079], ["Zr", 0.6289, 0.654, 0.9288], ["O", 0.1794, 0.6382, 0.7608], ["O", 0.1589, 0.6977, 0.816], ["O", 0.0325, 0.2195, 0.718], ["O", 0.3091, 0.6844, 0.9632], ["Si", 0.503, 0.6658, 0.6719], ["O", 0.4544, 0.5002, 0.8981], ["O", 0.8097, 0.6472, 0.9604], ["O", 0.1621, 0.3226, 0.6572], ["N", 0.3295, 0.139, 0.9606], ["O", 0.1379, 0.5574, 0.7037], ["Si", 0.5922, 0.9192, 0.795], ["Si", 0.4915, 0.1477, 0.9486], ["O", 0.9818, 0.4984, 0.6566], ["Zr", 0.2103, 0.7183, 0.8693], ["O", 0.0172, 0.0041, 0.9622], ["Si", 0.1532, 0.0232, 0.7891], ["Zr", 0.0438, 0.2116, 0.805], ["O", 0.1565, 0.4408, 0.805], ["O", 0.3306, 0.5894, 0.8592], ["O", 0.6194, 0.3899, 0.7818], ["O", 0.3351, 0.197, 0.6582], ["Zr", 0.0951, 0.1482, 0.8809], ["O", 0.6986, 0.5258, 0.9054], ["Zr", 0.1665, 0.1935, 0.6887], ["Si", 0.3015, 0.4475, 0.8803], ["N", 0.0142, 0.5219, 0.9599], ["Zr", 0.0165, 0.3333, 0.9348], ["N", 0.942, 0.1724, 0.8466], ["Si", 0.8493, 0.0123, 0.9464], ["Si", 0.0661, 0.5177, 0.816], ["O", 0.132, 0.0046, 0.8271], ["Zr", 0.6589, 0.1315, 0.6839], ["Zr", 0.3338, 0.0062, 0.7281], ["O", 0.4765, 0.1937, 0.8598], ["O", 0.3837, 0.8572, 0.7273], ["O", 0.6411, 0.0901, 0.7966], ["N", 0.6311, 0.8487, 0.8265], ["O", 0.7414, 0.4211, 0.8493], ["O", 0.3896, 0.9095, 0.8707], ["O", 0.1368, 0.7795, 0.662], ["N", 0.7127, 0.8503, 0.9585], ["N", 0.8645, 0.3601, 0.9074], ["Zr", 0.4697, 0.6382, 0.8205], ["O", 0.5829, 0.5377, 0.8339], ["O", 0.4966, 0.1578, 0.6997], ["Zr", 0.4052, 0.6856, 0.7458], ["O", 0.0192, 0.0115, 0.6576], ["O", 0.9082, 0.0743, 0.9123], ["N", 0.0019, 0.0288, 0.7774], ["O", 0.6644, 0.1004, 0.8711], ["Zr", 0.861, 0.0317, 0.7457], ["Zr", 0.8028, 0.4674, 0.9362], ["N", 0.8587, 0.1597, 0.9624], ["O", 0.3596, 0.6642, 0.6566], ["O", 0.3557, 0.2973, 0.7161], ["O", 0.2967, 0.3153, 0.8591], ["O", 0.1559, 0.0353, 0.9107], ["N", 0.412, 0.795, 0.7904], ["O", 0.9052, 0.4507, 0.802], ["O", 0.853, 0.6359, 0.7638], ["O", 0.2737, 0.459, 0.7445], ["O", 0.7124, 0.1223, 0.7284], ["Si", 0.1682, 0.0006, 0.9454], ["O", 0.1533, 0.9952, 0.7066], ["Zr", 0.7443, 0.9505, 0.8653], ["Zr", 0.7751, 0.5464, 0.8075], ["Zr", 0.5257, 0.3598, 0.6851], ["N", 0.2209, 0.9222, 0.7738], ["O", 0.4994, 0.013, 0.9642], ["O", 0.5027, 0.5314, 0.9625], ["O", 0.475, 0.1743, 0.755], ["Si", 0.8324, 0.5485, 0.7334], ["Si", 0.065, 0.6213, 0.6817], ["O", 0.8255, 0.1663, 0.6574], ["O", 0.2654, 0.2095, 0.787], ["O", 0.67, 0.4799, 0.7185]]}, "definitions": "The barrier for holes is the channel's valence edge less the insulator's, and that for electrons is the insulator's conduction edge less the channel's. By our own rule, the glass's valence edge passes over one filled level for every 20 anions, which in oxides usually puts it 0.2 to 0.7 eV under the highest, and with nitrogen can put it further. Its conduction edge passes over up to as many empty levels that are spread over fewer than ten atoms.", "run_times": ["r²SCAN and HSE06 on the channel's crystal (8 atoms): 8 s on 16 vCPUs (Intel Xeon).", "melt, quench and vibrations of the glass with PET-MAD, 6 runs (107 atoms): 1,816 to 1,917 s each on 4 vCPUs (AMD EPYC).", "r²SCAN relaxation of the glass in the DFT code, 6 runs (107 atoms): 194 to 818 s each on 16 vCPUs (Intel Xeon).", "levels of the glass in the DFT code, once with HSE06 and twice with dielectric-dependent PBE0, 6 runs (107 atoms): 293 to 1,226 s each on 16 vCPUs (Intel Xeon).", "melt and quench of the insulator on the channel with PET-MAD, 10 runs (278 atoms): 1,260 to 1,897 s each on 16 vCPUs (AMD EPYC).", "r²SCAN relaxation of the stack in the DFT code, 10 runs (374 atoms): 201 to 649 s each on 16 vCPUs (Intel Xeon)."]}